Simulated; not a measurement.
{"material": "amorphous Ge₂₉Ga₈As₇S₃₁.₉Te₂₄.₁", "family": "chalcogenide glasses", "design": {"Ge": 29, "As": 7, "Sb": 0, "Si": 0, "Ga": 8, "chalcogens": {"S": 57, "Te": 43}}, "nominal_atomic_percent": {"Ge": 29, "Ga": 8, "As": 7, "S": 31.92, "Te": 24.08}, "method": "A learned potential (a NEP fitted to r²SCAN-D3) cooled 16 melts of about 400 atoms from 1400 K at 0.5 K/ps in LAMMPS. The melts were cooled under 0.1 GPa, which was then released. The densities and neighbours are the potential's, at 300 K, over the 16 that stayed amorphous. The mean coordination counts an atom's neighbours, which lie within 1.18 times the sum of the covalent radii. The neighbours are counted in the same way. The rest are means over small cells, which the potential quenched faster. r²SCAN-D3 in the DFT code relaxed the atoms without spin, in a cell whose volume the potential had set, and HSE06 was run on the result. A gap lies between a cell's highest filled and lowest empty levels at Γ. The gap without tail states leaves about four orbitals per hundred atoms out of each band. The formation energy is from the elements' crystals, with no correction. The quench is many orders of magnitude faster than any real melt's, and the glass has no hydrogen or pores, so a deposited film may be denser or lighter. This composition may crystallise or unmix when it is really melted. In tests r²SCAN-D3 lowered the potential's resting cells by 20 to 75 meV/atom, so the potential's structures are approximate.", "check_against_measurements": {"summary": "This method's density was compared with 44 bulk chalcogenide glasses. It was 5% low on average and 12% low at worst, and a change between any two was off by 4.4% (root mean square). Between like glasses of one series it did no better than keeping the volume of an atom constant. The error follows the composition, for a reason that is unchecked. Ge–As–Se glasses with at most 25% Ge and at least 60% Se were 6 to 10% too light and GeS₂ 12%, while selenides with 33 to 40% Ge were within 2%, glasses with Ga within about 3%, and tellurides 0 to 5% too light. The number density is the same quantity over the known mean mass, so it has the same errors. No deposited film was compared, and nor was any gap, formation energy or coordination number.", "properties": {"density": {"bar": "met", "least_change_taken_as_resolved": "13%"}, "number density": {"bar": "met", "least_change_taken_as_resolved": "13%"}}}, "density_g_per_cm3": {"mean": 4.267, "standard_error": 0.013}, "atoms_per_nm3": {"mean": 35.279, "standard_error": 0.112}, "mean_coordination": {"mean": 2.877, "standard_error": 0.005}, "formation_energy_ev_per_atom": {"mean": -0.177, "standard_error": 0.006}, "r2scan_gap_ev": {"mean": 0.535, "standard_error": 0.078}, "r2scan_gap_without_tail_states_ev": {"mean": 1.353, "standard_error": 0.029}, "hse06_gap_ev": {"mean": 0.829, "standard_error": 0.095}, "hse06_gap_without_tail_states_ev": {"mean": 1.761, "standard_error": 0.03}, "each_glass_density_g_per_cm3": [4.317, 4.191, 4.289, 4.326, 4.208, 4.292, 4.268, 4.261, 4.274, 4.3, 4.319, 4.323, 4.184, 4.158, 4.263, 4.301], "neighbours": {"As": {"As": {"number": 0.638, "distance_angstrom": 2.503}, "Ga": {"number": 0.029, "distance_angstrom": 2.471}, "Ge": {"number": 1.096, "distance_angstrom": 2.508}, "S": {"number": 0.281, "distance_angstrom": 2.268}, "Te": {"number": 0.982, "distance_angstrom": 2.659}}, "Ga": {"As": {"number": 0.025, "distance_angstrom": 2.471}, "Ge": {"number": 0.018, "distance_angstrom": 2.474}, "S": {"number": 3.207, "distance_angstrom": 2.302}, "Te": {"number": 0.75, "distance_angstrom": 2.637}}, "Ge": {"As": {"number": 0.265, "distance_angstrom": 2.508}, "Ga": {"number": 0.005, "distance_angstrom": 2.474}, "Ge": {"number": 0.469, "distance_angstrom": 2.549}, "S": {"number": 1.531, "distance_angstrom": 2.31}, "Te": {"number": 1.365, "distance_angstrom": 2.707}}, "S": {"As": {"number": 0.062, "distance_angstrom": 2.268}, "Ga": {"number": 0.804, "distance_angstrom": 2.302}, "Ge": {"number": 1.391, "distance_angstrom": 2.31}, "Te": {"number": 0.001, "distance_angstrom": 2.579}}, "Te": {"As": {"number": 0.286, "distance_angstrom": 2.659}, "Ga": {"number": 0.249, "distance_angstrom": 2.637}, "Ge": {"number": 1.644, "distance_angstrom": 2.707}, "S": {"number": 0.001, "distance_angstrom": 2.579}, "Te": {"number": 0.189, "distance_angstrom": 2.89}}}, "small_cells": {"asked": 6, "relaxed": 6, "with_hse06": 6, "whose_relaxation_ended_early": 0, "with_crystalline_order": 0}, "run_times": ["a learned potential's quench at 0.5 K/ps in LAMMPS, 4 melts to a run, 4 runs (399 to 401 atoms): 4,737 to 4,771 s each on 4 vCPUs (Intel Xeon).", "a learned potential's quench of 6 small cells in LAMMPS (79 atoms): 258 s on 4 vCPUs (AMD EPYC).", "r²SCAN-D3 relaxation, 6 runs (79 to 80 atoms): 61 to 199 s each on 16 vCPUs (AMD EPYC, Intel Xeon).", "r²SCAN-D3 single point, 6 runs (79 to 80 atoms): 7 to 29 s each on 16 vCPUs (AMD EPYC, Intel Xeon).", "HSE06 single point, 6 runs (79 to 80 atoms): 31 to 42 s each on 16 vCPUs (AMD EPYC, Intel Xeon)."]}